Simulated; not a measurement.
{"material": "Sr(111) on MoC(10−10) (tungsten carbide structure)", "family": "metal films on conducting carbides and nitrides", "design": {"metal": "Sr(111)", "substrate": "MoC(10-10)"}, "interface": "Sr(111) on MoC(10−10) (tungsten carbide structure)", "metal_structure": "fcc", "model": "A clean film on a clean face, at 0 K. It is strained to a common cell with at least six of its atoms to a layer, and never to a smaller one or a multiple of that, even where the two lattices match, so it usually meets the face at many different sites. The work of adhesion is the work to part them, or twice the metal's surface energy if that is less. The contact angle follows from it by the Young–Dupré equation.", "method": "r²SCAN+rVV10 with PAW at 450 eV, in the DFT code. The learned potential PET-MAD searched for the face's reconstruction and the film's placing, and DFT relaxed the lowest that it found, with the ceramic's lower half held and the film's outer layers rigid. There is no dipole correction. Each material's crystal and surface energy, and an insulator's band edges, were calculated once beforehand, and aren't among this design's timed runs.", "check_against_measurements": {"summary": "The work of adhesion was compared with published wetting, mostly read at second hand (Samsonov 1980, Xiao 1996, Nicholas 1998, Frage 2002, and others). Nearly all is of liquid drops, whose works were divided by 0.78, the median ratio of the liquids' measured tensions to the calculated surface energies. Only six pairs on these crystals were scored, too few for a verdict. Changes between Ag, Cu, Co and Ni on TiN were 0.89 J/m² off, against 1.68 for predicting none. The one change of substrate was 2.7 J/m² off, against a single doubtful angle for Co on ZrN, so the least change is supported only for a change of metal. On TiN and TiC, Ag, Cu, Co and Sn came out 0.5 to 1.2 J/m² too high. Pairs that reacted in the laboratory or were disputed were left out, though some are allowed here, such as Co on TiC. The angle was not scored, and the height is unchecked. Those six are all on the rock salt structure. Two that were found later, Cu on Mo₂C and Ag on Ti₂SnC, were missed by 0.1 and 0.2 J/m². The second was calculated to wet fully, so its value is just twice silver's surface energy. The other structures are unchecked, as are films of Sb, Bi and compounds.", "properties": {"work of adhesion": {"bar": "missed, with an error in a change of 1.30 J/m² where at most 0.45 was allowed, on 4 independent changes where 8 were needed", "least_change_taken_as_resolved": "1.5 J/m²"}}}, "work_of_adhesion_J_per_m2": 0.86, "work_to_part_J_per_m2": 2.48, "work_to_part_before_sides_relax_J_per_m2": 2.7, "work_to_part_by_PET_MAD_J_per_m2": 2.24, "given_back_as_sides_relax_J_per_m2": {"film": 0.03, "ceramic": 0.19}, "contact_angle_degrees": 0, "metal_surface_energy_J_per_m2": 0.43, "ceramic_surface_energy_mean_of_both_faces_J_per_m2": 3.73, "first_layer_above_highest_ceramic_atom_angstrom": 2.19, "first_layer_to_nearest_ceramic_atom": {"Sr–Mo": {"least_angstrom": 3.0, "mean_angstrom": 3.22, "film_atoms": 6, "film_atoms_near_the_least": 5, "near_means_within_angstrom": 0.35}, "Sr–C": {"least_angstrom": 2.53, "mean_angstrom": 2.62, "film_atoms": 6, "film_atoms_near_the_least": 6, "near_means_within_angstrom": 0.35}}, "in_the_top_angstrom_of_a_cell_of_the_bare_face": "1 C and 1 Mo", "area_angstrom2": 98.2, "film_principal_strains": [0.0466, -0.0189], "angle_as_laid_between_film_shortest_in_plane_bond_and_face_shortest_repeat_degrees": 27.3, "k_mesh": [3, 2, 1], "crystals": ["MoC is indexed in P-6m2, with a = 2.906 Å, c = 2.815 Å, as DFT relaxed it. It started from the Materials Project's entry mp-2305, which PET-MAD relaxed first."], "structure_relaxed_by_PET_MAD": {"cell_angstrom": [[-8.718, 0.0, 0.0], [2.906, -11.26, 0.0], [0.0, 0.0, 32.239]], "elements": ["Mo", "Mo", "Mo", "Mo", "Mo", "Mo", "Mo", "Mo", "Mo", "Mo", "Mo", "Mo", "C", "C", "C", "C", "C", "C", "C", "C", "C", "C", "C", "C", "Mo", "Mo", "Mo", "Mo", "Mo", "Mo", "Mo", "Mo", "Mo", "Mo", "Mo", "Mo", "C", "C", "C", "C", "C", "C", "C", "C", "C", "C", "C", "C", "Mo", "Mo", "Mo", "Mo", "Mo", "Mo", "Mo", "Mo", "Mo", "Mo", "Mo", "Mo", "C", "C", "C", "C", "C", "C", "C", "C", "C", "C", "C", "C", "Mo", "Mo", "Mo", "Mo", "Mo", "Mo", "Mo", "Mo", "Mo", "Mo", "Mo", "Mo", "C", "C", "C", "C", "C", "C", "C", "C", "C", "C", "C", "C", "Sr", "Sr", "Sr", "Sr", "Sr", "Sr", "Sr", "Sr", "Sr", "Sr", "Sr", "Sr", "Sr", "Sr", "Sr", "Sr", "Sr", "Sr", "Sr", "Sr", "Sr", "Sr", "Sr", "Sr"], "positions_angstrom": [[-1.448, -7.036, 5.885], [-4.354, -7.036, 5.885], [1.458, -7.036, 5.885], [-1.448, -4.221, 5.885], [-4.354, -4.221, 5.885], [-7.26, -4.221, 5.885], [-1.448, -1.406, 5.885], [-4.354, -1.406, 5.885], [-7.26, -1.406, 5.885], [1.458, -9.851, 5.885], [-1.448, -9.851, 5.885], [-4.354, -9.851, 5.885], [-2.902, -5.629, 5.5], [-5.808, -5.629, 5.5], [0.004, -5.629, 5.5], [-2.902, -2.814, 5.5], [-5.808, -2.814, 5.5], [0.004, -2.814, 5.5], [0.004, -11.258, 5.5], [-2.902, -11.258, 5.5], [-5.808, -11.258, 5.5], [0.004, -8.444, 5.5], [-2.902, -8.444, 5.5], [-5.808, -8.444, 5.5], [0.0, -8.445, 8.004], [-2.906, -8.445, 8.004], [-5.812, -8.445, 8.004], [0.0, -5.63, 8.004], [-2.906, -5.63, 8.004], [-5.812, -5.63, 8.004], [0.0, -2.815, 8.004], [-2.906, -2.815, 8.004], [-5.812, -2.815, 8.004], [-8.718, -0.0, 8.004], [-2.906, -0.0, 8.004], [-5.812, -0.0, 8.004], [-1.453, -7.037, 8.832], [-4.359, -7.037, 8.832], [1.453, -7.037, 8.832], [-1.453, -4.222, 8.832], [-4.359, -4.222, 8.832], [-7.265, -4.222, 8.832], [-1.453, -1.408, 8.832], [-4.359, -1.408, 8.832], [-7.265, -1.408, 8.832], [1.453, -9.852, 8.832], [-1.453, -9.852, 8.832], [-4.359, -9.852, 8.832], [-1.454, -8.448, 10.501], [-4.36, -8.445, 10.507], [1.454, -8.445, 10.501], [-1.455, -5.63, 10.51], [-4.36, -5.633, 10.505], [1.453, -5.63, 10.51], [-1.454, -2.817, 10.511], [-4.361, -2.813, 10.508], [-7.265, -2.816, 10.511], [-1.455, -0.0, 10.503], [-4.36, -0.002, 10.51], [-7.266, 0.003, 10.502], [-2.903, -7.048, 11.343], [-5.816, -7.046, 11.343], [-0.002, -7.04, 11.339], [-2.918, -4.228, 11.338], [-5.805, -4.227, 11.341], [0.0, -4.227, 11.325], [-2.902, -1.411, 11.336], [-5.823, -1.407, 11.34], [0.0, -1.413, 11.341], [0.001, -9.863, 11.341], [-2.907, -9.854, 11.354], [-5.816, -9.849, 11.345], [-0.004, -8.454, 12.993], [-2.89, -8.452, 13.055], [-5.827, -8.451, 13.081], [0.0, -5.64, 13.072], [-2.916, -5.649, 13.048], [-5.807, -5.644, 13.037], [-0.003, -2.816, 13.069], [-2.916, -2.813, 13.046], [-5.813, -2.81, 13.058], [2.906, -11.254, 13.004], [0.014, -11.26, 13.08], [-2.928, -11.258, 13.051], [-1.47, -7.048, 13.815], [-4.363, -7.035, 13.759], [1.468, -7.031, 13.82], [-1.44, -4.228, 13.678], [-4.364, -4.229, 13.864], [-7.29, -4.224, 13.692], [-1.482, -1.427, 13.808], [-4.364, -1.419, 13.699], [-7.253, -1.404, 13.826], [1.456, -9.86, 13.823], [-1.446, -9.87, 13.854], [-4.379, -9.855, 13.843], [-4.085, -8.163, 16.036], [-8.55, -8.247, 15.918], [-6.041, -11.742, 15.946], [-6.438, -4.508, 16.027], [-10.506, -11.844, 16.035], [-10.96, -4.348, 16.031], [-4.386, -5.609, 19.762], [-8.748, -5.624, 19.732], [-6.333, -9.363, 19.738], [-3.918, -13.121, 19.735], [-10.689, -9.368, 19.76], [-8.268, -13.107, 19.738], [-4.724, -3.04, 23.237], [-9.083, -3.04, 23.237], [-6.661, -6.793, 23.237], [-4.24, -10.546, 23.237], [-11.02, -6.793, 23.237], [-8.599, -10.546, 23.237], [-4.401, -8.044, 26.739], [-8.76, -8.044, 26.739], [-6.338, -11.797, 26.739], [-6.823, -4.291, 26.739], [-10.697, -11.797, 26.739], [-11.182, -4.291, 26.739]]}, "structure_relaxed_by_DFT": {"cell_angstrom": [[-8.718, 0.0, 0.0], [2.906, -11.26, 0.0], [0.0, 0.0, 32.239]], "elements": ["Mo", "Mo", "Mo", "Mo", "Mo", "Mo", "Mo", "Mo", "Mo", "Mo", "Mo", "Mo", "C", "C", "C", "C", "C", "C", "C", "C", "C", "C", "C", "C", "Mo", "Mo", "Mo", "Mo", "Mo", "Mo", "Mo", "Mo", "Mo", "Mo", "Mo", "Mo", "C", "C", "C", "C", "C", "C", "C", "C", "C", "C", "C", "C", "Mo", "Mo", "Mo", "Mo", "Mo", "Mo", "Mo", "Mo", "Mo", "Mo", "Mo", "Mo", "C", "C", "C", "C", "C", "C", "C", "C", "C", "C", "C", "C", "Mo", "Mo", "Mo", "Mo", "Mo", "Mo", "Mo", "Mo", "Mo", "Mo", "Mo", "Mo", "C", "C", "C", "C", "C", "C", "C", "C", "C", "C", "C", "C", "Sr", "Sr", "Sr", "Sr", "Sr", "Sr", "Sr", "Sr", "Sr", "Sr", "Sr", "Sr", "Sr", "Sr", "Sr", "Sr", "Sr", "Sr", "Sr", "Sr", "Sr", "Sr", "Sr", "Sr"], "positions_angstrom": [[-1.448, -7.036, 5.885], [-4.354, -7.036, 5.885], [1.458, -7.036, 5.885], [-1.448, -4.221, 5.885], [-4.354, -4.221, 5.885], [-7.26, -4.221, 5.885], [-1.448, -1.406, 5.885], [-4.354, -1.406, 5.885], [-7.26, -1.406, 5.885], [1.458, -9.851, 5.885], [-1.448, -9.851, 5.885], [-4.354, -9.851, 5.885], [-2.902, -5.629, 5.5], [-5.808, -5.629, 5.5], [0.004, -5.629, 5.5], [-2.902, -2.814, 5.5], [-5.808, -2.814, 5.5], [0.004, -2.814, 5.5], [0.004, -11.258, 5.5], [-2.902, -11.258, 5.5], [-5.808, -11.258, 5.5], [0.004, -8.444, 5.5], [-2.902, -8.444, 5.5], [-5.808, -8.444, 5.5], [0.0, -8.445, 8.004], [-2.906, -8.445, 8.004], [-5.812, -8.445, 8.004], [0.0, -5.63, 8.004], [-2.906, -5.63, 8.004], [-5.812, -5.63, 8.004], [0.0, -2.815, 8.004], [-2.906, -2.815, 8.004], [-5.812, -2.815, 8.004], [-8.718, -0.0, 8.004], [-2.906, -0.0, 8.004], [-5.812, -0.0, 8.004], [-1.453, -7.037, 8.832], [-4.359, -7.037, 8.832], [1.453, -7.037, 8.832], [-1.453, -4.222, 8.832], [-4.359, -4.222, 8.832], [-7.265, -4.222, 8.832], [-1.453, -1.408, 8.832], [-4.359, -1.408, 8.832], [-7.265, -1.408, 8.832], [1.453, -9.852, 8.832], [-1.453, -9.852, 8.832], [-4.359, -9.852, 8.832], [-1.455, -8.445, 10.518], [-4.36, -8.445, 10.519], [1.455, -8.444, 10.518], [-1.453, -5.63, 10.522], [-4.359, -5.629, 10.525], [1.452, -5.629, 10.524], [-1.454, -2.816, 10.525], [-4.359, -2.816, 10.526], [-7.266, -2.816, 10.524], [-1.455, -0.001, 10.518], [-4.359, -0.001, 10.52], [-7.264, -0.0, 10.519], [-2.904, -7.038, 11.354], [-5.813, -7.037, 11.356], [-0.002, -7.034, 11.351], [-2.91, -4.224, 11.365], [-5.807, -4.224, 11.362], [-0.002, -4.223, 11.353], [-2.904, -1.409, 11.355], [-5.816, -1.407, 11.353], [0.0, -1.411, 11.354], [-0.0, -9.856, 11.349], [-2.906, -9.852, 11.359], [-5.812, -9.848, 11.351], [-0.004, -8.453, 12.991], [-2.888, -8.45, 13.035], [-5.823, -8.446, 13.06], [-0.001, -5.631, 13.06], [-2.91, -5.642, 13.046], [-5.804, -5.64, 13.038], [-0.0, -2.816, 13.058], [-2.912, -2.809, 13.046], [-5.809, -2.807, 13.048], [2.91, -11.247, 12.996], [0.01, -11.256, 13.058], [-2.922, -11.253, 13.037], [-1.456, -7.048, 13.765], [-4.354, -7.04, 13.699], [1.455, -7.029, 13.763], [-1.445, -4.226, 13.706], [-4.361, -4.225, 13.849], [-7.27, -4.219, 13.689], [-1.459, -1.414, 13.757], [-4.361, -1.408, 13.679], [-7.26, -1.399, 13.772], [1.453, -9.851, 13.762], [-1.443, -9.86, 13.798], [-4.37, -9.849, 13.781], [-4.061, -8.136, 16.049], [-8.508, -8.147, 15.969], [-6.009, -11.741, 15.983], [-6.445, -4.404, 16.079], [-10.448, -11.764, 16.058], [-10.997, -4.276, 16.092], [-4.411, -5.591, 19.721], [-8.784, -5.603, 19.68], [-6.355, -9.327, 19.677], [-3.944, -13.101, 19.672], [-10.717, -9.347, 19.701], [-8.298, -13.079, 19.687], [-4.726, -3.089, 23.19], [-9.085, -3.089, 23.19], [-6.663, -6.842, 23.19], [-4.241, -10.595, 23.19], [-11.022, -6.842, 23.19], [-8.6, -10.595, 23.19], [-4.403, -8.093, 26.692], [-8.762, -8.093, 26.692], [-6.34, -11.846, 26.692], [-6.824, -4.34, 26.692], [-10.699, -11.846, 26.692], [-11.183, -4.34, 26.692]]}, "work_of_adhesion_is_capped": "The calculated work to part is larger than the metal's own work of cohesion, so the work of adhesion is the latter. The work to part is the interface's, and a margin of under about 0.1 J/m² doesn't settle which would break first.", "run_times": ["search of a film's placings with PET-MAD (120 atoms): 96 s on 16 vCPUs (AMD EPYC).", "r²SCAN+rVV10 relaxation of a slab, 5 runs (24 to 120 atoms): 21 to 387 s each on 16 vCPUs (AMD EPYC, Intel Xeon)."]}